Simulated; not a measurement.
{"formula": "Ga5P3Se3", "space_group": "Pmm2", "property": "point defect", "of": {"defect": "Ga vacancy", "site": ["Ga", "1a", 0, 0, 0]}, "method": {"name": "r²SCAN supercell at one k-point, searched from several starting structures in PBEsol, corrected for its size, and set against HSE06's band edges", "program": "VASP 6.6.1, with our DFT code for the band edges and the permittivity, and pydefect 0.10.1 for the correction"}, "notes": ["At a charge of −1 or above, the vacancy's holes can bond the anions around it in many ways. So further starting structures brought those anions together, or moved one towards the empty site. The most promising new structures, if any, were also relaxed in r²SCAN, and count where it finds them clearly lower. A still lower one isn't ruled out."], "caution": "Some of these results are doubtful; see the notes after them.", "structure": {"cell": {"a": 3.86, "b": 11.578, "c": 5.509}, "sites": [["Ga", "1a", 0, 0, 0], ["Ga", "2g", 0, 0.3365, 0.0084], ["Ga", "2h", 0.5, 0.1632, 0.4969], ["P", "1c", 0.5, 0, 0.7516], ["P", "2g", 0, 0.1667, 0.2493], ["Se", "1b", 0, 0.5, 0.2591], ["Se", "2h", 0.5, 0.3412, 0.7306]], "relaxed_in": "r²SCAN", "starting_structure": "a calculated one, made by putting other elements into a structure from the Materials Project or the Crystallography Open Database and relaxing it with the learned potential PET-OMat"}, "values": {"host_band_gap_eV": 1.59, "stable_charges": [1, -3], "further_charges_may_be_stable": true, "transition_levels": [{"charges": "+1/-3", "above_valence_band_eV": 0.36, "below_conduction_band_eV": 1.23}], "formation_energy_with_fermi_level_at_valence_band_top_eV": {"+1": 2.78, "0": 3.26, "-1": 3.97, "-3": 4.23}, "formation_energy_with_fermi_level_in_mid_gap_eV": 1.84, "growth_for_these_energies": {"favours_the_defect": "most", "chemical_potentials_from_elements_at_0_K_eV": {"Ga": -1.05}, "in_equilibrium_with": ["the phases into which the crystal would decompose, in its place", "elemental P", "solid GaP from the Materials Project"]}, "opposite_growth": {"chemical_potentials_from_elements_at_0_K_eV": {"Ga": -0.66}, "in_equilibrium_with": ["the phases into which the crystal would decompose, in its place", "solid Ga₂Se₃ from the Materials Project", "solid Ga₇Se₁₀ (structure by analogy)"], "adds_to_formation_energy_eV": 0.39}, "capture_of_a_carrier": {"charge_before": 1, "captures": "electron", "zero_phonon_line_eV": 1.11, "relaxation_energy_eV": 0.5, "mean_phonon_energy_meV": 17, "huang_rhys_factor": 28.9, "classical_barrier_to_nonradiative_capture_eV": 0.18, "emission_peak_if_radiative_eV": 0.61, "emission_width_at_300_K_eV": 0.39}}, "ground_state": {"method": "r²SCAN", "program": "our DFT code", "energy_above_hull_meV_per_atom": 6, "magnetic_order": "none"}, "notes_on_the_results": {"notes": ["Charges from +1 to −3 were calculated, in a supercell of 55 atoms whose images lie 9.5 Å apart. There, at one mean-value k-point, away from Γ, VASP relaxed 21 defect structures with PBEsol, and then, with r²SCAN, the best at each charge that the defect held. A relaxation stops, often at its first step in the second functional, once it is predicted to gain under 4 meV more in the first or 8 meV in the second, and that gain is counted. One that runs out of steps may have up to 50 meV left. The size correction (after Kumagai and Oba) uses a static permittivity of 10.4 to 11.9 by axis. Of three sites it is on the one that is lowest at a charge of −3, by 0.03 and 0.51 eV in PBEsol. Its other charges were started only there, and on another site its levels may differ.", "Aligned by the mean electrostatic potential, HSE06's valence-band top lies 0.30 eV below r²SCAN's, and its conduction-band bottom 0.23 eV above r²SCAN's, whose gap is 1.06 eV with the supercell's settings. Unless it is said below, a deep level stays put while those edges move, so its depth changes by that edge's shift.", "The level (+1/−3) is where those two charges cross, but the charge −2 may be stable between them, since no state was found that holds its hole, but with a calculated band mass of 0.74 free-electron masses that would be bound too tightly for a hydrogen-like model. Whatever that state's energy, the charges −1 and −3 cross 0.13 eV above the valence-band top and 1.46 eV below the conduction-band bottom. The charge of +1 may not be stable at all, since the state at a charge of −2 may lie lower.", "At a charge of −3, its 4 nearest P (at first 2.37 Å away) move about 0.15 Å inwards. At a charge of +1, one P atom nearby moves 2.4 Å, into the empty site, and then has 3 P at 2.26 Å.", "At a charge of −1 it or the atoms near it can rearrange, but the best such structure that was found misses being stable by 0.46 eV where it comes nearest: one P atom nearby moves 2.4 Å, into the empty site, and then has 3 P at 2.27 Å.", "These energies put the crystal 6 meV per atom above its competing phases of other formulas, which is within the functional's error, so it is taken as level with them, which narrows the chemical potentials' range or fixes them.", "At a charge of +1 the defect can capture an electron from the conduction-band bottom, which frees 1.11 eV. The atoms then move, by 4.8 amu^½ Å in mass-weighted distance, and give 0.50 eV to phonons, so the emission peaks at 0.61 eV. Of that relaxation, 0.05 eV is the correction for the cell's size, mostly for the ions' polarisation beyond it. The motion and its forces are only those within the cell. By the forces that set off that motion, the phonons' mean energy is 17 meV, and so the Huang–Rhys factor is 29. That makes the band 0.22 eV wide at half its height in the cold, and 0.39 eV at 300 K. The two states' parabolas cross 0.18 eV up, which is the classical barrier to capture without light. Any error in HSE06's gap passes into these energies. This capture is at the level (+1/0), 0.48 eV above the valence-band top and 1.11 eV below the conduction-band bottom. That isn't among the levels above, since the state at a charge of 0 misses being stable by 0.12 eV where it comes nearest. In that state, with one unpaired electron and 44% of the atoms' spin on one Ga, one P atom nearby moves 2.4 Å, into the empty site, and then has 3 P at 2.27 Å. Stiff modes rule the phonons' mean energy, so the Huang–Rhys factor is a lower bound. In our tests in GaN, this method's emission peaks were 0.15 to 0.9 eV too low.", "These further numbers aren't settled. By r²SCAN's own states, at +1, 0, −1 and −3, (+1/−3) lies 0.36 eV above the valence-band top. With a calculated band mass of 0.74 free-electron masses, a hydrogen-like model would bind the hole at a charge of −2 by roughly 0.76 eV, though it doesn't hold for so tight an orbit.", "With the Fermi level less than 0.18 eV below the conduction-band bottom its energy is below zero, so it would form until it had pushed the Fermi level back.", "The size correction reaches 1.8 eV, so the energy at a charge of −3 is less sure. No charge more positive than +1 was calculated, though one was stable low in the gap for most such vacancies that we took further, so a level may be missing. At a charge of +1 it has in effect become P on Ga's site beside a vacancy of P. No barrier to that change was calculated, so a plain vacancy may persist, with other levels. Only the nearest neighbours are listed, so longer bonds may be left out.", "The remaining notes are on the crystal's structure and ground state.", "At its size, the gap in r²SCAN is typically 20 to 40% too narrow, by our tests, and can be under half the real one."], "on_the_method": {"known_error": "This sort of defect wasn't checked systematically, but donors' levels deeper than 0.1 eV were 0.4 eV from measured ones on average, and anion vacancies' 0.6 eV; formation energies were 0.5 eV off for Schottky and Frenkel pairs, nearly all in halides, and a like calculation of neutral oxygen vacancies was 0.8 eV off."}}, "run_times": {"this_property": ["Our DFT code, r²SCAN single point (11 atoms, 32 k-points): 10 s on 4 vCPUs (AMD EPYC).", "Our DFT code, HSE06 single point with band energies (11 atoms, 64 k-points, bands at 4 k-points): 1.8 min on 16 vCPUs (AMD EPYC).", "Our DFT code, r²SCAN single point with band energies (11 atoms, 72 k-points, bands at 4 k-points): 13 s on 4 vCPUs (AMD EPYC).", "Our DFT code, r²SCAN DFPT Γ-point phonons, permittivity and Born charges with their ground state (11 atoms, 100 k-points, 384-point k-mesh for the density and further k-points of its own for the field's response): 87 s on 16 vCPUs (AMD EPYC).", "pydefect, finite-size charge corrections, 23 runs: 2 to 3 s each on 4 vCPUs (AMD EPYC), summing to 52 s.", "Its runs, timed or not, include those on the perfect crystal, and any on an element, but not those behind its hull of competing phases."]}}